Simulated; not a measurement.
{"formula": "Nb2Ni3Si", "space_group": "P6_3/mmc", "property": "relaxed structure and formation energy", "method": {"name": "r²SCAN", "program": "dft", "known_error": "On magnetic metals in our tests, it missed measured formation enthalpies by 0.08 eV per atom and volumes by 2% on average. Its competing phases and elements may have used any of our builds. Put on one zero, their energies agreed within 0.13 meV per atom in nine of ten, but about one magnetic run in fifty ended in another state."}, "notes": ["A learned potential took the relaxation's first steps, and DFT finished it. No distortion of lower symmetry was looked for, except any that an order of spins or orbitals brings, so the crystal may be unstable against one.", "The hull is built from a list of measured and predicted phases of these elements, in the same method. Most of those were relaxed by a learned potential and then loosely by DFT, which in a few left the potential's cell as it was.", "In our tests the cohesive energies of 22 transition metals missed by 0.4 eV per atom on average, and a compound carries its elements' errors in proportion.", "The states at the Fermi level are averaged over about 0.1 eV.", "The formation energy is relative to bcc Nb, ferromagnetic fcc Ni and diamond Si.", "Our list of phases has no other structure of this formula, so none was compared.", "The relaxed crystal is itself among the listed phases, one from the Materials Project.", "r²SCAN can give a metal moments that are too large, or that the real one lacks, and can choose the wrong order."], "structure": {"cell": {"a": 4.848, "c": 7.624}, "sites": [["Nb", "4f", "1/3", "2/3", 0.0632], ["Ni", "6h", 0.8314, 0.6628, 0.25], ["Si", "2a", 0, 0, 0]], "relaxed_in": "r²SCAN", "before_relaxation": {"source": "a calculated one from the Materials Project", "space_group": "P6_3/mmc", "cell": {"a": 4.872, "c": 7.705}, "sites": [["Nb", "4f", "1/3", "2/3", 0.0601], ["Ni", "6h", 0.8311, 0.6622, 0.25], ["Si", "2a", 0, 0, 0]]}}, "values": {"formation_energy_eV_per_atom": -0.502, "energy_above_hull_meV_per_atom": 9, "cohesive_energy_eV_per_atom": 5.75, "band_gap_eV": 0.0, "states_at_fermi_level_per_eV_per_atom": 0.59, "unenhanced_sommerfeld_coefficient_mJ_per_K2_per_mol_of_atoms": 1.39, "density_g_per_cm3": 8.35, "volume_Å3_per_atom": 12.93, "magnetic_order": "ferromagnetic", "kind_of_order_is_decided_in_this_method": true, "net_moment_μB_per_formula_unit": 3.04, "dimensions_of_bonding": 3, "is_polar": false, "nearest_neighbours_Å": {"Ni–Si": 2.37, "Nb–Ni": 2.76}, "neighbours": {"Nb": "9 Ni (3 at 2.76 and 6 at 2.81 Å), 3 Si at 2.84 Å and 4 Nb (1 at 2.85 and 3 at 2.96 Å)", "Ni": "2 Si at 2.37 Å, 4 Ni (2 at 2.40 and 2 at 2.45 Å) and 6 Nb (2 at 2.76 and 4 at 2.81 Å) [icosahedron]", "Si": "6 Ni at 2.37 Å and 6 Nb at 2.84 Å [icosahedron]"}, "shortest_distances_of_other_pairs_Å": {"Si–Si": 3.81}, "lowest_mixture_of_other_formulas": [{"formula": "NbNi3", "space_group": "Pmmn", "share_of_atoms": 0.444, "formation_energy_eV_per_atom": -0.281, "structure_is_from": "the Materials Project"}, {"formula": "NbNiSi", "space_group": "Pnma", "share_of_atoms": 0.444, "formation_energy_eV_per_atom": -0.756, "structure_is_from": "the Materials Project"}, {"formula": "Nb4NiSi", "space_group": "P4/nbm", "share_of_atoms": 0.111, "formation_energy_eV_per_atom": -0.446, "structure_is_from": "our own calculations"}], "energy_above_that_mixture_meV_per_atom": 9}, "run_times": {"relaxation_and_ground_state": ["The learned potential PET-OMat, first guess at the structure, which DFT may not use (12 atoms): 9 s on 4 vCPUs (AMD EPYC).", "r²SCAN single point, 8 runs (12 atoms): from 10 s (320 k-points, light settings) to 47 s (320 k-points, spin-polarised, light settings) on 4 vCPUs (AMD EPYC), summing to 2.8 min.", "r²SCAN single point, 9 runs (spin-polarised): from 10 s (12 atoms, 320 k-points, light settings) to 61 s (24 atoms, 400 k-points) on 16 vCPUs (AMD EPYC), summing to 3.5 min.", "r²SCAN relaxation, 2 runs (spin-polarised): 19 s (12 atoms, 320 k-points, 6 steps) and 34 s (24 atoms, 192 k-points, 5 steps) on 16 vCPUs (AMD EPYC).", "r²SCAN single point with band energies (12 atoms, 800 k-points, bands at 138 k-points, spin-polarised): 23 s on 16 vCPUs (AMD EPYC).", "Together these used 87 vCPU-minutes."]}}